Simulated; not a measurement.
{"formula": "Ba2Mn2PO3F7", "space_group": "P2_1/c", "property": "altermagnetism and spin splitting", "method": {"name": "r²SCAN+U (U = 1.7 eV on Mn)", "program": "dft", "known_error": "Its classing of a given order agreed with a second analysis for all 137 antiferromagnets in our tests, so it is as sure as the calculated order and structure."}, "notes": ["The remaining notes are on the crystal's structure and ground state.", "In our tests on five chlorides and bromides, the gap in r²SCAN with a U was up to 1.5 eV too narrow. We have tested no fluoride, whose gap may be several eV too narrow.", "r²SCAN+U can choose the wrong magnetic order, or give one to a crystal that really has none."], "values": {"is_altermagnet": false, "largest_spin_moment_within_a_sphere_μB": 4.19, "best_other_order_less_best_altermagnet_meV_per_magnetic_atom": -1.3}, "structure": {"cell": {"a": 12.29, "b": 7.579, "c": 9.83, "beta": 102.67}, "sites": [["Ba", "4e", 0.0872, 0.1132, 0.3443], ["Ba", "4e", 0.4107, 0.142, 0.1451], ["Mn", "4e", 0.1137, 0.635, 0.5214], ["Mn", "4e", 0.386, 0.6214, 0.0224], ["P", "4e", 0.2505, 0.6153, 0.2767], ["O", "4e", 0.1447, 0.6527, 0.1704], ["O", "4e", 0.2521, 0.6953, 0.4204], ["O", "4e", 0.3573, 0.6463, 0.2299], ["F", "4e", -0.0003, 0.1902, 0.596], ["F", "4e", 0.0273, 0.0602, 0.8822], ["F", "4e", 0.21, 0.038, 0.1592], ["F", "4e", 0.2476, 0.0917, 0.8057], ["F", "4e", 0.2897, 0.1041, 0.4928], ["F", "4e", 0.4773, 0.554, 0.8697], ["F", "4e", 0.5018, 0.1688, 0.9208]], "relaxed_in": "r²SCAN+U (U = 1.7 eV on Mn)", "starting_structure": "a calculated one from the Open Quantum Materials Database"}, "ground_state": {"method": "r²SCAN+U", "program": "dft", "energy_above_hull_meV_per_atom": 0, "magnetic_order": "antiferromagnetic"}, "notes_on_the_results": {"notes": ["In the calculated order, spins are opposed in all of the Mn1–Mn1 pairs at 3.41 Å and in all of the Mn2–Mn2 pairs at 3.46 Å. An element's sites are numbered as they come in the structure. The real crystal's pattern can be another.", "It isn't an altermagnet, since an inversion takes one spin's atoms to the other's, which makes the two spins' bands the same at every k-point. Of the orders that were searched, the best altermagnet lies 1.3 meV per Mn higher. That compares the best order of each sort on the structure and k-points of the search's rougher runs, and so leaves out what each gains by relaxing."]}}